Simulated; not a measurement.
{"formula": "C22H22Cl2CuN2O8S2", "space_group": "P-1", "property": "orbital make-up of the electronic states", "method": {"name": "r²SCAN+rVV10, with Löwdin's projections of the states", "program": "our DFT code", "known_error": "In our tests on 61 crystals, our DFT code and VASP agreed within 0.05 eV on a centre and 1 point on a share nine times in ten, but another choice of orbitals often changes a share by 10 to 60% of itself, and typically moves a centre by 0.1 eV, or by 0.3 for an early metal's d and 0.7 for a metal's p."}, "notes": ["Our DFT code projects the states on free atoms' orbitals, made orthogonal by Löwdin's method, and our own script averages over energy, so counts and shares are approximate.", "A shell's centre is the mean energy of the middle 80% of its filled states, over all its element's atoms, and its marks are the means around their 10% and 90% points. Its count includes its share of the bonds, so a formally empty shell has one too.", "Energies are from the valence-band top, and states are counted down to −12 eV. A shell may have gaps between its marks, so its centre is a mean and needn't be a level. Weight in a distant band can pull a mark far out, and the centre too.", "The shares of the highest filled and the lowest empty state are means over any states that are degenerate with them. Those within 0.3 eV can differ, since a flatter band nearby can outweigh that state.", "The rest of the states lies in shells that aren't named, such as most elements' outer s, or in no orbital, as between the atoms. Most metals' empty p shells aren't projected on, so their neighbours' counts and shares take in part of that weight.", "The remaining notes are on the crystal's structure and ground state.", "Without a U, the gap in r²SCAN+rVV10 of a compound with moments on an open d shell can be several times too narrow.", "r²SCAN+rVV10 can choose the wrong magnetic order, or give one to a crystal that really has none."], "caution": "Some of these results are doubtful; see the notes after them.", "values": {"filled_shells": {"N 2p": {"electrons_per_atom": 3.6, "centre_eV": -5.32, "lower_mark_eV": -10.1, "upper_mark_eV": -1.8}, "H 1s": {"electrons_per_atom": 0.7, "centre_eV": -5.73, "lower_mark_eV": -10.3, "upper_mark_eV": -3.1}, "Cu 3d": {"electrons_per_atom": 9.4, "centre_eV": -2.24, "lower_mark_eV": -4.3, "upper_mark_eV": -0.7}, "C 2p": {"electrons_per_atom": 2.9, "centre_eV": -5.15, "lower_mark_eV": -9.7, "upper_mark_eV": -1.7}, "O 2p": {"electrons_per_atom": 4.7, "centre_eV": -3.67, "lower_mark_eV": -8.3, "upper_mark_eV": -1.3}, "S 3p": {"electrons_per_atom": 3.9, "centre_eV": -3.52, "lower_mark_eV": -7.5, "upper_mark_eV": -0.8}, "Cl 3p": {"electrons_per_atom": 1.4, "centre_eV": -8.21, "lower_mark_eV": -8.6, "upper_mark_eV": -6.3}}, "shares_within_0.3_eV_of_the_valence_band_top_percent": {"Cu 3d": 37, "S 3p": 28, "O 2p": 13, "N 2p": 9, "C 2p": 5, "H 1s": 1, "the rest": 6}, "shares_within_0.3_eV_of_the_conduction_band_bottom_percent": {"Cu 3d": 48, "S 3p": 27, "N 2p": 11, "C 2p": 4, "H 1s": 2, "the rest": 8}, "shares_of_the_highest_filled_state_percent": {"S 3p": 44, "Cu 3d": 24, "N 2p": 14, "C 2p": 8, "H 1s": 2, "the rest": 7}, "shares_of_the_lowest_empty_state_percent": {"Cu 3d": 49, "S 3p": 26, "N 2p": 11, "C 2p": 4, "H 1s": 2, "the rest": 8}, "other_spins_edge_below_the_valence_band_top_eV": 0.24, "other_spins_edge_above_the_conduction_band_bottom_eV": 1.06, "top_and_bottom_have_opposite_spins": true}, "structure": {"cell": {"a": 7.689, "b": 8.815, "c": 9.781, "alpha": 66.03, "beta": 87.5, "gamma": 78.88}, "sites": [["N", "2i", 0.1051, 0.1499, 0.0684], ["H", "2i", 0.0003, 0.4732, 0.7121], ["H", "2i", 0.0538, 0.1772, 0.6327], ["H", "2i", 0.2203, 0.2536, 0.694], ["H", "2i", 0.2767, 0.4841, 0.1629], ["H", "2i", 0.3003, 0.5416, 0.6373], ["H", "2i", 0.3013, 0.2538, 0.4499], ["H", "2i", 0.2832, 0.0396, 0.508], ["H", "2i", 0.3464, 0.1159, 0.9746], ["H", "2i", 0.4014, 0.7568, 0.6972], ["H", "2i", 0.4547, 0.0945, 0.5858], ["H", "2i", 0.4633, 0.3266, 0.0254], ["Cu", "1a", 0, 0, 0], ["C", "2i", 0.0024, 0.2303, 0.1461], ["C", "2i", 0.0495, 0.5658, 0.7385], ["C", "2i", 0.0615, 0.3533, 0.1822], ["C", "2i", 0.1653, 0.8097, 0.8064], ["C", "2i", 0.1937, 0.1529, 0.6647], ["C", "2i", 0.2141, 0.6034, 0.6976], ["C", "2i", 0.2311, 0.3894, 0.1373], ["C", "2i", 0.265, 0.1845, 0.0317], ["C", "2i", 0.2723, 0.7261, 0.7318], ["C", "2i", 0.3163, 0.1317, 0.5458], ["C", "2i", 0.3327, 0.304, 0.0631], ["O", "2i", 0.1678, 0.7475, 0.1788], ["O", "2i", 0.2501, 0.8285, 0.3669], ["O", "2i", 0.3427, 0.5458, 0.3888], ["O", "2i", 0.4662, 0.7672, 0.2072], ["S", "2i", 0.2339, 0.9688, 0.8446], ["Cl", "2i", 0.3086, 0.7222, 0.2874]], "relaxed_in": "r²SCAN+rVV10", "starting_structure": "a measured one from the Crystallography Open Database"}, "ground_state": {"method": "r²SCAN+rVV10", "program": "our DFT code", "energy_above_hull_meV_per_atom": 495, "magnetic_order": "ferromagnetic", "kind_of_order_is_decided_in_this_method": false}, "notes_on_the_results": {"notes": ["What a shell has below the lowest energy that is counted, as in the 2s bands of N, O and F, is left out, so its count can be short. That limit may run through a band here, so the marks and centres of N 2p and H 1s may depend on it.", "The remaining notes are on the crystal's structure and ground state.", "Its volume ends 6% smaller than in the measured structure from which it began. The calculation leaves out thermal and zero-point expansion.", "The magnetic order is undecided, since the lowest states are too close to rank with confidence. The spins lie 7.7 Å or more apart and hardly couple, so they would be paramagnetic at all but the lowest temperatures."]}, "run_times": {"this_property": ["Our DFT code, r²SCAN+rVV10 single point with density of states (59 atoms, 48 k-points, 392-point k-mesh for the density of states, spin-polarised): 6.3 min on 16 vCPUs (AMD EPYC)."]}}